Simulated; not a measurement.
{"formula": "CsFe2SnCl8", "space_group": "C2/m", "property": "Mössbauer parameters", "of": {"nucleus": "119Sn"}, "method": {"name": "r²SCAN+rVV10", "program": "dft", "known_error": "In our tests its isomer shifts missed 27 measured ones by 0.12 mm/s on average, and its splittings were typically a quarter off, and too large for tin(II)."}, "notes": ["The parameters are for atoms at rest. Velocities are for the γ ray of 23.87 keV. They are calculated without the U, on the structure and in the magnetic order that r²SCAN+U+rVV10 gave. The splitting has the sign of eQVzz, for the excited level's tabulated quadrupole moment Q of −132 mb (Stone, IAEA, INDC(NDS)-0833, 2021).", "The hyperfine field rests on the calculated magnetic order, leaves out its orbital and dipolar parts, and isn't given as a value. At Sb in Pd₂MnSb it was 15% too large (Phys. Rev. C 13, OSTI 7362589).", "The isomer shift is against CaSnO₃ or SnO₂, from the density at the nucleus by a straight line that is fitted to the measured shifts of 27 sites. How well it ranks similar crystals hasn't been tested.", "Spin–orbit coupling is left out, which can move the gradients at and beside Sn. In our tests it moved some heavy elements' by next to nothing, and Bi's in Bi₂Se₃ by over half.", "The gradients are those of the magnetic state, whose order, uneven filling of the orbitals or slight distortion can give a site a gradient or an asymmetry that the structure's symmetry forbids.", "The remaining notes are on the crystal's structure and ground state.", "r²SCAN+U+rVV10 can choose the wrong magnetic order, or give one to a crystal that really has none."], "caution": "The crystal's structure or ground state is in some doubt; see the notes after the results.", "structure": {"cell": {"a": 12.536, "b": 6.973, "c": 8.562, "beta": 111.39}, "sites": [["Cs", "2a", 0, 0, 0], ["Fe", "4i", 0.2186, 0, 0.6783], ["Sn", "2d", 0, 0.5, 0.5], ["Cl", "4i", 0.1594, 0, 0.4017], ["Cl", "4i", 0.4118, 0, 0.7757], ["Cl", "8j", 0.1456, 0.2568, 0.7673]], "relaxed_in": "r²SCAN+U+rVV10 (U = 2.5 eV on Fe)", "starting_structure": "a calculated one from the Alexandria database"}, "values": {"sites": {"Sn": {"isomer_shift_mm_per_s": 4.29, "quadrupole_splitting_mm_per_s": 0.54, "Vzz_1e21_V_per_m2": -6.15, "asymmetry": 0.6, "Vzz_axis": "at 39° to its shortest bond (to Cl)", "contact_hyperfine_field_T": null}}}, "ground_state": {"method": "r²SCAN+U+rVV10", "program": "dft", "energy_above_hull_meV_per_atom": 163, "magnetic_order": "ferromagnetic", "kind_of_order_is_decided_in_this_method": false}, "notes_on_the_results": {"notes": ["At Sn the calculation gives a contact hyperfine field of +20.1 T, counted as positive along the crystal's net spin moment.", "By Löwdin's projections, Sn's valence shell holds 1.97 s and 1.21 p electrons, of which the p orbital along the axis of Vzz holds 0.45 electrons, and the two across it 0.38 each on average. These counts move charge from anions to cations, so they compare only between sites with like neighbours, and to about 0.03 electron. In our tests an imbalance of under 0.2 electron followed the gradient poorly. In a few test crystals an s electron was worth about +3.6 mm/s of shift, and a p electron −0.4.", "The remaining notes are on the crystal's structure and ground state.", "The magnetic order is undecided, since the lowest states are too close to rank with confidence.", "The electrons with a U may settle in several states, and this is the lowest that a search found in this cell.", "The ground state's Fermi level lies about 0.2 eV above a gap of about 1.0 eV, with 1 electron between them for every 12 atoms, and about 0.1 eV below a gap of about 1.4 eV, with 1 hole between them for every 12 atoms.", "The crystal comes out as a metal with its U, which suits insulators: a U favours moments, and an order of charges or orbitals that would open a gap can be missed."]}, "run_times": {"this_property": ["r²SCAN+rVV10 single point (12 atoms, 30 k-points, spin-polarised): 1.9 min on 4 vCPUs (Intel Xeon).", "r²SCAN+rVV10 single point, 2 runs (12 atoms, 245 k-points, spin-polarised): 28 to 59 s each on 16 vCPUs.", "r²SCAN+rVV10 single point with electric field gradients, 2 runs (12 atoms, spin-polarised): 76 s (245 k-points) and 2.4 min (540 k-points) on 16 vCPUs (Intel Xeon).", "Together these used 89 vCPU-minutes."]}}